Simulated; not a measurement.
{"formula": "Rh3AuGe4", "space_group": "Pm", "property": "Mössbauer parameters", "of": {"nucleus": "197Au"}, "method": {"name": "r²SCAN", "program": "dft", "known_error": "Those of linear gold(I) were 11 to 38% too small, and those of square-planar gold(III) up to 1.9 mm/s off, most of all where the measured one is near zero."}, "notes": ["Spin–orbit coupling is left out, which can move the gradients at and beside Au. In our tests it moved some heavy elements' by next to nothing, and Bi's in Bi₂Se₃ by over half."], "values": {"sites": {"Au": {"isomer_shift_mm_per_s": null, "quadrupole_splitting_mm_per_s": 1.69, "Vzz_1e21_V_per_m2": 15.0, "asymmetry": 0.61, "Vzz_axis": "along b"}}}, "structure": {"cell": {"a": 5.579, "b": 3.615, "c": 6.294, "beta": 90.6}, "sites": [["Rh", "1a", 0, 0, 0], ["Rh", "1a", 0.4971, 0, 0.9057], ["Rh", "1b", 0.4998, 0.5, 0.5117], ["Au", "1b", 0.0048, 0.5, 0.397], ["Ge", "1a", 0.3341, 0, 0.2771], ["Ge", "1a", 0.7974, 0, 0.6366], ["Ge", "1b", 0.2018, 0.5, 0.8005], ["Ge", "1b", 0.6847, 0.5, 0.1142]], "relaxed_in": "r²SCAN", "starting_structure": "a guess, made by putting other elements into another crystal's structure, and relaxing or resizing it with learned potentials"}, "ground_state": {"method": "r²SCAN", "program": "dft", "energy_above_hull_meV_per_atom": 0, "magnetic_order": "none"}, "notes_on_the_results": {"notes": ["The parameters are for atoms at rest. Velocities are for the γ ray of 77.3 keV. The splitting has the sign of eQVzz, for the ground level's tabulated quadrupole moment Q of +547 mb (Stone, IAEA, INDC(NDS)-0833, 2021).", "At Au the isomer shift comes out as +2.02 mm/s.", "By Löwdin's projections in the DFT code, Au's d orbitals hold 9.50 electrons, and dxy + dx²−y² − (dxz + dyz)/2 − dz² is −0.03, with z along the axis of Vzz. These counts move charge from anions to cations, so they compare only between sites with like neighbours, and to about 0.03 electron. A positive imbalance makes Vzz more positive, but uneven p orbitals, which aren't counted, often outweigh it.", "The isomer shift is against a source in Pt, from the density at the nucleus by a straight line that is fitted to the measured shifts of 12 sites. It misses those by nearly a fifth of their range, so the shift isn't given as a value."]}, "run_times": {"this_property": ["r²SCAN single point with electric field gradients (8 atoms, 3,168 k-points): 99 s on 16 vCPUs (Intel Xeon).", "r²SCAN single point with electric field gradients on a coarser k-mesh as a check (8 atoms, 1,456 k-points): 3.1 min on 4 vCPUs (Intel Xeon).", "r²SCAN single point (8 atoms, 672 k-points): 25 s on 16 vCPUs (AMD EPYC).", "Together these used 45 vCPU-minutes."]}}